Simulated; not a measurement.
{"material": "monolayer MoSSe (S side down) on TiTe₂", "family": "contacts to monolayer semiconductors", "design": {"channel": "S-down-MoSSe", "contact": "TiTe2", "face": null}, "system": "monolayer MoSSe (S side down) on TiTe₂", "channel": "MoSSe (S side down)", "contact": "TiTe₂", "contact_structure": "1T", "contact_face": "(0001)", "method": "One unstrained sheet on a slab of the contact, relaxed in r²SCAN+rVV10 by our DFT code, with 0.1 eV of Gaussian smearing, from a structure that the learned potential PET-MAD had chosen and relaxed. The free sheet's HSE06 band edges, with spin–orbit shifts from r²SCAN in VASP, are placed by the electrostatic potential at the sheet's innermost atoms. The values are the cells' weighted mean.", "check_against_measurements": {"summary": "Against published spectra of 18 monolayers on clean conductors (such as those of Bruix et al.), hole barriers were 0.20 eV off (root mean square, and 0.64 at worst), and the change from one channel to another 0.13 eV off, while three monolayer transistors' electron barriers (Xing et al. and Liu et al.) were 0.16 to 0.63 eV under the calculated ones. The change from one contact to another is much less sure: in those spectra it was 0.23 eV off, no better than predicting no change (0.20), and in devices, mostly of thicker flakes that were calculated as one sheet, it was 0.34 eV off against 0.42, a gain that rests on one laboratory's series, with only 5 of 14 large calculated changes measured at half their size or more. One more measured contact gave no result, as its relaxation didn't settle. A later comparison, with one spectrum each of MoSSe, WSSe, PtTe₂, phosphorene, arsenene and PbI₂ (such as that of Sakano et al.), was worse: their hole barriers were 0.38 eV off (0.73 for phosphorene), and a change of channel 0.41 eV, against 0.73 for predicting none. Beyond those, only the dichalcogenides of Mo and W, PtSe₂, InSe and GaSe were compared. The other properties, the metallic compounds and most of the other contacts weren't.", "properties": {"electron barrier": {"bar": "missed, with an error of 0.23 eV in a change of contact in spectra, against 0.20 for predicting no change, though it met the bar in devices and, over all the spectra, for a change of channel", "least_change_taken_as_resolved": "0.45 eV"}, "hole barrier": {"bar": "missed, with an error of 0.23 eV in a change of contact in spectra, against 0.20 for predicting no change, though it met the bar in devices and, over all the spectra, for a change of channel", "least_change_taken_as_resolved": "0.45 eV"}}, "failed": {"a barrier's change between two contacts, against spectra": "an error in a change of 0.23 eV, against a bar of 0.40 and 0.20 for predicting no change, though it beat that against devices"}}, "limits": "This is an ideal, clean and static contact to an undoped sheet, unlike a metal that is evaporated straight onto one. The free sheet's edges are moved rigidly, which leaves out the contact's screening of the gap and the mixing of their states. Barriers read from transistors can be far lower. Only pure Fe, Co and Ni have spin, and no charge density wave is looked for, though a contact's free top layer can relax into one. The sheet can shift one thin slab's work function by up to about 0.3 eV.", "notes": ["its edges are moved with the potential at its middle, so once carriers enter a band that lies on one side, the barriers can be off by about 0.3 eV"], "definitions": "The electron barrier is the sheet's conduction edge less the Fermi level, and the hole barrier the Fermi level less its valence edge. The spacing is between the two facing planes of atoms. The work of separation parts the two without letting either relax.", "free_sheet": {"structure": "Janus 2H", "lattice_A": [3.237, 3.237], "ionisation_energy_eV": 6.376, "electron_affinity_eV": 4.429}, "values": {"electron_barrier_eV": 0.631, "hole_barrier_eV": 1.316, "work_function_of_slab_underside_eV": 5.027, "vacuum_level_change_on_adding_sheet_eV": -0.7, "rigid_work_of_separation_J_per_m2": 0.277, "spacing_between_outer_planes_A": 3.511}, "cells": [{"contact_thickness": "2 layers", "contact_strains": [-0.0123, -0.0123], "area_A2": 36.29, "weight": 0.695, "values": {"electron_barrier_eV": 0.596, "hole_barrier_eV": 1.351, "work_function_of_slab_underside_eV": 4.982, "vacuum_level_change_on_adding_sheet_eV": -0.689, "rigid_work_of_separation_J_per_m2": 0.28, "spacing_between_outer_planes_A": 3.517}, "largest_force_eV_per_A": 0.014, "structure_from_learned_potential": {"cell_A": [[6.473, 0.0, 0.0], [-3.237, 5.606, 0.0], [0.0, 0.0, 31.064]], "symbols": ["Mo", "S", "Se", "Mo", "S", "Se", "Mo", "S", "Se", "Mo", "S", "Se", "Te", "Te", "Te", "Ti", "Ti", "Ti", "Te", "Te", "Te", "Te", "Te", "Te", "Ti", "Ti", "Ti", "Te", "Te", "Te"], "positions_A": [[4.159, 0.988, 22.382], [4.169, 2.861, 20.853], [4.165, 2.856, 24.064], [2.546, 3.788, 22.382], [2.539, 5.66, 20.862], [2.544, 5.659, 24.063], [7.4, 0.984, 22.382], [7.406, 2.851, 20.854], [7.401, 2.854, 24.064], [5.784, 3.79, 22.38], [5.781, 5.658, 20.849], [5.782, 5.658, 24.064], [0.012, -0.001, 17.284], [3.232, 1.869, 17.296], [-0.005, 3.737, 17.295], [1.086, 1.866, 15.56], [-2.15, 3.725, 15.559], [1.085, 5.598, 15.572], [5.395, 1.865, 13.824], [2.158, 3.741, 13.824], [2.162, 0.0, 13.826], [0.0, 0.0, 10.472], [3.237, 1.869, 10.472], [0.0, 3.737, 10.472], [1.079, 1.869, 8.74], [-2.158, 3.737, 8.74], [1.079, 5.606, 8.74], [5.394, 1.869, 7.0], [2.158, 3.737, 7.0], [2.158, 0.0, 7.0]]}, "structure_after_dft": {"cell_A": [[6.473, 0.0, 0.0], [-3.237, 5.606, 0.0], [0.0, 0.0, 31.064]], "symbols": ["Mo", "S", "Se", "Mo", "S", "Se", "Mo", "S", "Se", "Mo", "S", "Se", "Te", "Te", "Te", "Ti", "Ti", "Ti", "Te", "Te", "Te", "Te", "Te", "Te", "Ti", "Ti", "Ti", "Te", "Te", "Te"], "positions_A": [[4.161, 0.992, 22.311], [4.169, 2.864, 20.786], [4.166, 2.86, 24.002], [2.547, 3.792, 22.312], [2.536, 5.662, 20.796], [2.542, 5.661, 24.003], [7.398, 0.986, 22.31], [7.406, 2.852, 20.787], [7.402, 2.855, 24.001], [5.786, 3.792, 22.309], [5.78, 5.66, 20.781], [5.781, 5.66, 24.0], [0.013, -0.004, 17.262], [3.234, 1.865, 17.275], [-0.004, 3.738, 17.275], [1.082, 1.87, 15.546], [-2.155, 3.731, 15.543], [1.081, 5.604, 15.553], [5.396, 1.864, 13.834], [2.159, 3.737, 13.834], [2.162, -0.002, 13.835], [0.0, 0.0, 10.55], [3.237, 1.869, 10.55], [0.0, 3.737, 10.55], [1.079, 1.869, 8.841], [-2.158, 3.737, 8.841], [1.079, 5.606, 8.841], [5.394, 1.869, 7.112], [2.158, 3.737, 7.112], [2.158, 0.0, 7.112]]}}, {"contact_thickness": "2 layers", "contact_strains": [0.028, 0.028], "area_A2": 117.94, "weight": 0.305, "values": {"electron_barrier_eV": 0.711, "hole_barrier_eV": 1.236, "work_function_of_slab_underside_eV": 5.132, "vacuum_level_change_on_adding_sheet_eV": -0.725, "rigid_work_of_separation_J_per_m2": 0.269, "spacing_between_outer_planes_A": 3.499}, "largest_force_eV_per_A": 0.027, "structure_from_learned_potential": {"cell_A": [[-3.237, 11.212, 0.0], [-8.092, -8.409, 0.0], [0.0, 0.0, 30.601]], "symbols": ["Mo", "S", "Se", "Mo", "S", "Se", "Mo", "S", "Se", "Mo", "S", "Se", "Mo", "S", "Se", "Mo", "S", "Se", "Mo", "S", "Se", "Mo", "S", "Se", "Mo", "S", "Se", "Mo", "S", "Se", "Mo", "S", "Se", "Mo", "S", "Se", "Mo", "S", "Se", "Te", "Te", "Te", "Te", "Te", "Te", "Te", "Te", "Te", "Ti", "Ti", "Ti", "Ti", "Ti", "Ti", "Ti", "Ti", "Ti", "Te", "Te", "Te", "Te", "Te", "Te", "Te", "Te", "Te", "Te", "Te", "Te", "Te", "Te", "Te", "Te", "Te", "Te", "Ti", "Ti", "Ti", "Ti", "Ti", "Ti", "Ti", "Ti", "Ti", "Te", "Te", "Te", "Te", "Te", "Te", "Te", "Te", "Te"], "positions_A": [[-9.14, 3.508, 21.927], [-9.148, 5.37, 20.399], [-9.142, 5.383, 23.601], [-10.764, 6.308, 21.911], [-10.762, 8.171, 20.372], [-10.76, 8.185, 23.582], [-12.378, 9.113, 21.897], [-12.367, 10.991, 20.378], [-12.373, 10.978, 23.587], [-7.527, 6.313, 21.909], [-7.528, 8.175, 20.368], [-7.524, 8.185, 23.58], [-9.143, 9.115, 21.894], [-9.141, 10.991, 20.366], [-9.134, 10.982, 23.58], [-10.755, 11.92, 21.907], [-10.762, 13.798, 20.396], [-10.75, 13.785, 23.599], [-5.904, 9.11, 21.895], [-5.894, 10.979, 20.368], [-5.908, 10.977, 23.581], [-7.52, 11.917, 21.894], [-7.525, 13.792, 20.37], [-7.518, 13.784, 23.581], [-9.139, 14.725, 21.908], [-9.151, 16.594, 20.378], [-9.138, 16.594, 23.587], [-2.663, 9.11, 21.909], [-2.654, 10.981, 20.398], [-2.671, 10.976, 23.6], [-4.285, 11.911, 21.91], [-4.282, 13.773, 20.381], [-4.292, 13.784, 23.589], [-5.904, 14.719, 21.897], [-5.903, 16.588, 20.365], [-5.904, 16.588, 23.578], [-7.522, 17.522, 21.896], [-7.513, 19.394, 20.371], [-7.525, 19.388, 23.581], [-2.166, 7.474, 16.873], [-4.839, 4.669, 16.872], [-1.072, 3.758, 16.87], [-7.555, 1.856, 16.866], [-3.776, 0.945, 16.884], [-0.009, 0.018, 16.862], [-6.467, -1.869, 16.886], [-5.924, 8.415, 16.886], [-8.609, 5.612, 16.86], [-2.695, 5.287, 15.211], [-5.401, 2.476, 15.223], [-1.629, 1.566, 15.221], [-8.094, -0.34, 15.224], [-4.31, -1.254, 15.235], [-3.775, 9.032, 15.222], [-6.999, -4.059, 15.221], [-6.45, 6.224, 15.221], [-9.168, 3.415, 15.224], [-8.622, -2.494, 13.546], [-3.238, 3.115, 13.546], [-7.547, -6.227, 13.555], [-5.929, 0.305, 13.558], [-2.159, -0.618, 13.557], [-9.705, 1.244, 13.555], [-4.842, -3.421, 13.557], [-4.308, 6.859, 13.546], [-7.006, 4.05, 13.555], [-2.158, 7.475, 10.329], [-4.855, 4.672, 10.329], [-1.079, 3.737, 10.329], [-7.552, 1.869, 10.329], [-3.776, 0.934, 10.329], [0.0, 0.0, 10.329], [-6.473, -1.869, 10.329], [-5.934, 8.409, 10.329], [-8.631, 5.606, 10.329], [-2.697, 5.295, 8.666], [-5.394, 2.492, 8.666], [-1.618, 1.557, 8.666], [-8.092, -0.311, 8.666], [-4.316, -1.246, 8.666], [-3.776, 9.032, 8.666], [-7.013, -4.049, 8.666], [-6.473, 6.229, 8.666], [-9.17, 3.426, 8.666], [-8.631, -2.492, 7.0], [-3.237, 3.114, 7.0], [-7.552, -6.229, 7.0], [-5.934, 0.311, 7.0], [-2.158, -0.623, 7.0], [-9.71, 1.246, 7.0], [-4.855, -3.426, 7.0], [-4.316, 6.852, 7.0], [-7.013, 4.049, 7.0]]}, "structure_after_dft": {"cell_A": [[-3.237, 11.212, 0.0], [-8.092, -8.409, 0.0], [0.0, 0.0, 30.601]], "symbols": ["Mo", "S", "Se", "Mo", "S", "Se", "Mo", "S", "Se", "Mo", "S", "Se", "Mo", "S", "Se", "Mo", "S", "Se", "Mo", "S", "Se", "Mo", "S", "Se", "Mo", "S", "Se", "Mo", "S", "Se", "Mo", "S", "Se", "Mo", "S", "Se", "Mo", "S", "Se", "Te", "Te", "Te", "Te", "Te", "Te", "Te", "Te", "Te", "Ti", "Ti", "Ti", "Ti", "Ti", "Ti", "Ti", "Ti", "Ti", "Te", "Te", "Te", "Te", "Te", "Te", "Te", "Te", "Te", "Te", "Te", "Te", "Te", "Te", "Te", "Te", "Te", "Te", "Ti", "Ti", "Ti", "Ti", "Ti", "Ti", "Ti", "Ti", "Ti", "Te", "Te", "Te", "Te", "Te", "Te", "Te", "Te", "Te"], "positions_A": [[-9.138, 3.51, 21.924], [-9.149, 5.368, 20.397], [-9.142, 5.386, 23.605], [-10.762, 6.31, 21.903], [-10.762, 8.171, 20.364], [-10.76, 8.189, 23.58], [-12.375, 9.117, 21.883], [-12.366, 10.994, 20.37], [-12.37, 10.979, 23.585], [-7.527, 6.314, 21.901], [-7.529, 8.174, 20.361], [-7.524, 8.189, 23.578], [-9.142, 9.117, 21.882], [-9.14, 10.992, 20.358], [-9.131, 10.984, 23.576], [-10.752, 11.924, 21.897], [-10.761, 13.802, 20.392], [-10.746, 13.786, 23.601], [-5.903, 9.111, 21.882], [-5.891, 10.98, 20.36], [-5.907, 10.976, 23.578], [-7.516, 11.919, 21.881], [-7.524, 13.793, 20.361], [-7.514, 13.785, 23.578], [-9.137, 14.727, 21.899], [-9.152, 16.594, 20.372], [-9.135, 16.596, 23.586], [-2.66, 9.113, 21.9], [-2.65, 10.983, 20.396], [-2.669, 10.975, 23.604], [-4.28, 11.911, 21.902], [-4.278, 13.772, 20.375], [-4.292, 13.785, 23.589], [-5.901, 14.72, 21.884], [-5.902, 16.589, 20.355], [-5.902, 16.59, 23.572], [-7.521, 17.524, 21.883], [-7.512, 19.394, 20.362], [-7.524, 19.388, 23.578], [-2.165, 7.467, 16.875], [-4.84, 4.667, 16.874], [-1.078, 3.754, 16.872], [-7.552, 1.851, 16.863], [-3.779, 0.938, 16.883], [-0.012, 0.008, 16.86], [-6.468, -1.87, 16.882], [-5.926, 8.412, 16.881], [-8.612, 5.612, 16.859], [-2.697, 5.29, 15.204], [-5.393, 2.484, 15.216], [-1.625, 1.562, 15.217], [-8.095, -0.327, 15.214], [-4.313, -1.251, 15.22], [-3.777, 9.027, 15.214], [-7.009, -4.052, 15.216], [-6.46, 6.225, 15.214], [-9.17, 3.42, 15.223], [-8.626, -2.494, 13.558], [-3.238, 3.115, 13.559], [-7.55, -6.227, 13.569], [-5.931, 0.308, 13.568], [-2.158, -0.618, 13.568], [-9.707, 1.246, 13.567], [-4.848, -3.423, 13.568], [-4.311, 6.856, 13.557], [-7.009, 4.049, 13.568], [-2.158, 7.475, 10.328], [-4.855, 4.672, 10.328], [-1.079, 3.737, 10.328], [-7.552, 1.869, 10.328], [-3.776, 0.934, 10.328], [0.0, 0.0, 10.328], [-6.473, -1.869, 10.328], [-5.934, 8.409, 10.328], [-8.631, 5.606, 10.328], [-2.697, 5.295, 8.684], [-5.394, 2.492, 8.684], [-1.618, 1.557, 8.684], [-8.092, -0.311, 8.684], [-4.316, -1.246, 8.684], [-3.776, 9.032, 8.684], [-7.013, -4.049, 8.684], [-6.473, 6.229, 8.684], [-9.17, 3.426, 8.684], [-8.631, -2.492, 7.019], [-3.237, 3.114, 7.019], [-7.552, -6.229, 7.019], [-5.934, 0.311, 7.019], [-2.158, -0.623, 7.019], [-9.71, 1.246, 7.019], [-4.855, -3.426, 7.019], [-4.316, 6.852, 7.019], [-7.013, 4.049, 7.019]]}}], "notes_on_the_results": {"notes": ["the sheet is polar, so its ionisation energy and affinity are those of the side that faces the contact; on the free sheet's far side the vacuum level differs from that side's by −0.74 eV, in r²SCAN"]}, "run_times": ["starting structure from the learned potential PET-MAD, 2 runs (30 to 93 atoms): 25 to 36 s each on 16 vCPUs (AMD EPYC, Intel Xeon).", "r²SCAN+rVV10 relaxation in our DFT code, 2 runs (30 to 93 atoms): 194 to 1,148 s each on 16 vCPUs (AMD EPYC).", "r²SCAN+rVV10 single point in our DFT code (30 atoms): 358 s on 16 vCPUs (Intel Xeon).", "r²SCAN+rVV10 single points on the whole and its two parts in our DFT code, 2 runs (30 to 93 atoms): 111 to 237 s each on 16 vCPUs (AMD EPYC, Intel Xeon).", "r²SCAN+rVV10 single point in our DFT code (93 atoms): 185 s on 60 vCPUs (Intel Xeon)."]}